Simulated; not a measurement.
{"formula": "CuNb3O8", "space_group": "P2_1/c", "property": "relaxed structure and ground state", "method": {"name": "BEEF-vdW", "program": "VASP 6.6.1", "in_general": "The crystal is relaxed with density functional theory in VASP, a plane-wave PAW code, using BEEF-vdW, a nonlocal van der Waals functional that was trained on molecules, solids and surfaces, with spin. DFT starts from a learned potential's guess (PET-MAD or PET-OMat) where that lies near the starting structure, and from the starting structure too where the guess goes far. A few collinear magnetic orders are tried wherever a moment survives, and the relaxation keeps the starting symmetry unless such an order lowers it. All this is at 0 K, for perfectly ordered crystals, without zero-point energy, spin–orbit coupling or a Hubbard U. VASP gives the energies, forces and stresses, and our own optimiser moves the atoms and the cell, with the stress corrected for the finite cutoff."}, "structure": {"cell": {"a": 7.673, "b": 5.099, "c": 15.587, "beta": 106.8}, "sites": [["Cu", "4e", 0.2303, 0.2414, 0.0758], ["Nb", "4e", 0.0181, 0.7397, 0.1661], ["Nb", "4e", 0.2504, 0.7449, 0.4242], ["Nb", "4e", 0.4916, 0.2325, 0.3323], ["O", "4e", -0.0029, 0.06, 0.0996], ["O", "4e", 0.0821, 0.5848, 0.7826], ["O", "4e", 0.1463, 0.0651, 0.4495], ["O", "4e", 0.233, 0.6046, 0.155], ["O", "4e", 0.2854, 0.0807, 0.8453], ["O", "4e", 0.3493, 0.6072, 0.5374], ["O", "4e", 0.4185, 0.0679, 0.2214], ["O", "4e", 0.4555, 0.5741, 0.899]], "relaxed_in": "BEEF-vdW", "starting_structure": "a calculated one from the Materials Project", "before_relaxation": {"space_group": "P2_1/c", "cell": {"a": 7.662, "b": 5.101, "c": 15.563, "beta": 107.17}, "sites": [["Cu", "4e", 0.2339, 0.2418, 0.0778], ["Nb", "4e", 0.0171, 0.7404, 0.1649], ["Nb", "4e", 0.2486, 0.7458, 0.4241], ["Nb", "4e", 0.492, 0.2355, 0.3327], ["O", "4e", 0.0027, 0.067, 0.0993], ["O", "4e", 0.0844, 0.585, 0.784], ["O", "4e", 0.1484, 0.0722, 0.4522], ["O", "4e", 0.2338, 0.5978, 0.1534], ["O", "4e", 0.2803, 0.0804, 0.8453], ["O", "4e", 0.348, 0.5996, 0.5389], ["O", "4e", 0.4165, 0.0695, 0.2192], ["O", "4e", 0.4578, 0.5749, 0.9]]}}, "values": {"volume_Å3_per_atom": 12.16, "density_g_per_cm3": 5.35, "formation_energy_eV_per_atom": -2.345, "band_gap_eV": 0.87, "least_direct_gap_eV": 0.93, "magnetic_order": "none"}, "notes_on_the_results": {"notes": ["Relaxed CuNb₃O₈: space group P2_1/c, 48 atoms in the primitive cell, 12.16 Å³ per atom, 5.35 g/cm³", "Neighbours: Cu has 6 O at 2.13 to 2.51 Å [CuO₆ octahedron, uneven bonds, angles 73 to 108°]. Nb1 has 6 O (5 at 1.84 to 2.08 and 1 at 2.46 Å) [NbO₆ octahedron, uneven bonds, angles 73 to 106°]. Nb2 and Nb3 have 6 O at 1.85 to 2.38 Å [NbO₆ octahedron, uneven bonds, angles 74 to 107°]. O1 and O3 have 2 Nb at 1.91 to 2.08 Å and 1 Cu at 2.13 to 2.14 Å. O2 has 3 Nb (1 at 1.96, 1 at 2.08 and 1 at 2.38 Å, the nearest two 134° apart). O4 and O6 have 2 Nb (1 at 1.84 to 1.85 and 1 at 2.17 to 2.20 Å) and 1 Cu at 2.16 to 2.22 Å. O5 has 3 Nb (1 at 1.91, 1 at 2.13 and 1 at 2.46 Å, the nearest two 134° apart). O7 has 2 Nb at 1.86 and 2.11 Å (134° apart) and 1 Cu at 2.47 Å. O8 has 2 Nb at 1.94 and 1.96 Å (137° apart) and 1 Cu at 2.51 Å. The shortest Nb–Nb distance is 3.30 Å and Cu–Nb 3.33 Å.", "Formation energy: −2.345 eV per atom, from fcc Cu (space group Fm-3m), bcc Nb (space group Im-3m) and O₂ molecules.", "Magnetism: no moments. No lower state came from starting with parallel or opposed spins.", "Band gap (BEEF-vdW): 0.87 eV, indirect, from the zone-boundary point k = (0.5, 0.5, −0.5) to a point near k = (0, 0.29, 0). The least direct gap is 0.93 eV, at a point near k = (0, 0.36, 0). Here k is in the reciprocal axes of the conventional cell."]}, "run_times": {"this_calculation": ["The learned potential PET-MAD, first guess at the structure, which DFT may not use (48 atoms): 20 s on 4 vCPUs (Intel Xeon).", "VASP, BEEF-vdW single point, 5 runs (48 atoms): from 8.1 min (18 k-points, light settings) to 27 min (8 k-points, spin-polarised, light settings) on 32 vCPUs, summing to 67 min.", "The learned potential PET-OMat, finite-difference Hessian to precondition DFT's relaxation (48 atoms): 17 s on 4 vCPUs (AMD EPYC).", "VASP, BEEF-vdW relaxation (48 atoms, 18 k-points, 10 steps): 93 min on 32 vCPUs (Intel Xeon).", "VASP, BEEF-vdW single point with band energies (48 atoms, 36 k-points, bands at 172 k-points): 69 min on 32 vCPUs (AMD EPYC).", "Together these used 122 vCPU-hours."]}}